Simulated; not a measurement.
{"formula": "NaHSeO4", "space_group": "P2_1/c", "property": "electric field gradients and quadrupole couplings", "method": {"name": "r²SCAN", "program": "dft", "known_error": "In our tests on 74 crystals, 83 quadrupole couplings of various elements lay typically 10% from the measured ones, and within 25% four times in five, though small ones can be far off."}, "notes": ["The gradients are for atoms at rest. Vzz is the tensor's principal value of largest size. A coupling is the size of eQVzz/h, for the isotope's tabulated quadrupole moment Q (Stone, IAEA, INDC(NDS)-0833, 2021). A site's number counts its element's sites in the structure's order.", "Our tests had no ²H. Where water or a CH₃, NH₃ or NH₄ group turns, a measured coupling is an average, and can be far smaller.", "The remaining notes are on the crystal's structure and ground state.", "The gap in r²SCAN is typically 20 to 30% too narrow, by our tests."], "caution": "Some of these results are doubtful; see the notes after them.", "values": {"sites": {"Na": {"Vzz_1e21_V_per_m2": -0.26, "asymmetry": 0.47, "Vzz_axis": "at 52° to its shortest bond (to O)", "isotope": "23Na", "quadrupole_coupling_size_MHz": 0.656, "highest_NQR_line_MHz": 0.34}, "H": {"Vzz_1e21_V_per_m2": 2.79, "asymmetry": 0.17, "isotope": "2H", "quadrupole_coupling_size_MHz": 0.193, "highest_NQR_line_MHz": 0.153}, "Se": {"Vzz_1e21_V_per_m2": 10.7, "asymmetry": 0.21}, "O1": {"Vzz_1e21_V_per_m2": 17.9, "asymmetry": 0.09, "isotope": "17O", "quadrupole_coupling_size_MHz": 11.1, "highest_NQR_line_MHz": 3.33}, "O2": {"Vzz_1e21_V_per_m2": 18.0, "asymmetry": 0.1, "isotope": "17O", "quadrupole_coupling_size_MHz": 11.1, "highest_NQR_line_MHz": 3.33}, "O3": {"Vzz_1e21_V_per_m2": -15.5, "asymmetry": 0.89, "isotope": "17O", "quadrupole_coupling_size_MHz": 9.58, "highest_NQR_line_MHz": 2.58}, "O4": {"Vzz_1e21_V_per_m2": 17.4, "asymmetry": 0.04, "isotope": "17O", "quadrupole_coupling_size_MHz": 10.8, "highest_NQR_line_MHz": 3.24}}}, "structure": {"cell": {"a": 5.283, "b": 7.899, "c": 9.34, "beta": 111.83}, "sites": [["Na", "4e", -0.0028, 0.0019, 0.2954], ["H", "4e", 0.3731, 0.0366, 0.1317], ["Se", "4e", 0.4151, 0.7252, 0.5619], ["O", "4e", 0.2294, 0.6086, 0.0484], ["O", "4e", 0.2683, 0.2456, 0.8232], ["O", "4e", 0.2714, 0.5677, 0.6393], ["O", "4e", 0.3808, 0.6552, 0.3907]], "relaxed_in": "r²SCAN", "starting_structure": "a measured one from the Crystallography Open Database"}, "ground_state": {"method": "r²SCAN", "program": "dft", "energy_above_hull_meV_per_atom": 0, "magnetic_order": "none"}, "notes_on_the_results": {"notes": ["Where the asymmetry is near 1, Vzz's sign and axis say little."]}, "run_times": {"this_property": ["r²SCAN single point with electric field gradients (28 atoms, 112 k-points): 10 s on 16 vCPUs (AMD EPYC)."]}}